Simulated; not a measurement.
{"fragment": "Cl", "formula": "Cl", "covered_by": "N*, 9 in the cell, or 8.0 a nm²", "face": "Mo(110)", "about": "Part of a network of reactions for the thermal atomic layer deposition of Mo on itself. The slab was cut from the crystal at rev-vdW-DF2's lattice (a = 3.149 Å), and is 6.7 Å thick, with its lowest 50% of atoms held. In rev-vdW-DF2's tests of this slab with Cl, CO and an adatom, a finer k-mesh than the energies' moved an energy of adsorption by up to 0.03 eV (1.5%), a wider cell (where the site was the same) by 0.02 eV (0.8%), and more held layers by 0.02 eV (0.9%), where the percentages are of those energies' mean size. ", "method": "Plane-wave PAW DFT in our DFT code. rev-vdW-DF2 made the structures and vibrations, from starts that learned potentials proposed, and r²SCAN+rVV10, optB88-vdW and RPBE are single points on those structures. optB88-vdW is close kin to rev-vdW-DF2, so their agreement shows little. RPBE has no dispersion, so it binds large fragments too weakly, to the slab and to each other. A star marks what is adsorbed. Energies are electronic, with no zero-point energy unless they say so. PET-MAD ran with D3 dispersion. The slab is Mo64, with its lowest 32 atoms held, in a cell of 1.12 nm² by 22.5 Å, with a dipole correction. Its k-mesh is 2×2 shifted for structures and 3×3 for energies, which are extrapolated from a Gaussian smearing of 0.2 eV. Each energy had a search for lower electronic states. rev-vdW-DF2's also tested for a magnet, and the other methods have spin only where it found one. In a bond or a structure the slab's atoms are marked (s) and the layer's (l), and z is from the slab's highest atom under the layer alone. Atoms count as bonded within 1.22 times the sum of their covalent radii plus 0.1 Å, and hollows of different stacking aren't told apart. Wavenumbers are with the slab held still, so by the reduced mass the stretch of a bond to one of its atoms is too low, by up to about half where that atom is much the lighter. The layer is held still too, so the stretch of a heavy atom's bond to one of its light atoms can be several times too low. The layer's copies are spectators, and whatever the equation names is added to them. Every structure has that same count, which stay whole on the slab but are arranged anew, and its energy is taken against the layer alone, as its own search arranged it, which needn't be the lowest way. What is added can squeeze the spectators into the rest of a small cell, which can cost more than on a wide face at this coverage. Only a metal atom that is added, bare or in a complex, may bond to spectators, and not if one of its ligands is their like. Any other bond to one counts as another species, and so as another step. Whether such a layer would form, or last at a process's temperature, isn't tested here.", "the_layer_alone_in_rev-vdW-DF2": {"copies_by_their_bonds": {"N to 3 Mo": 6, "N to 4 Mo": 3}}, "known_errors": ["Against 9 binding energies of H, O and small molecules on Ru, Rh and Ir, derived from measurements, the mean absolute error was 0.33 eV (29% of the mean size) in rev-vdW-DF2, 0.49 (43%) in r²SCAN+rVV10, 0.33 (29%) in optB88-vdW and 0.29 (25%) in RPBE. In rev-vdW-DF2, all of them were too strong. RPBE's error is mostly that of NH₃ and two alkanes, which it binds too weakly or not at all. In rev-vdW-DF2, 7 differences between them of over 0.2 eV (0.61 on average) were 25% off, and 100% had the right sign. So rev-vdW-DF2 missed our pass mark (0.2 eV and 25%, with differences under 50% off and 85% right in sign). Trends between faces are barely tested. No measured case had a halogen, a precursor or a large ligand, or was on Mo or a compound.", "That check is of clean faces. Among spectators only two values were checked, water's binding among O on Ru and CO's barrier to burning among O on Rh (with 0.44 of a layer, against the measured 0.5), and the mean absolute error was 0.18 eV (20% of the mean size) in rev-vdW-DF2, 0.33 (37%) in r²SCAN+rVV10, 0.18 (21%) in optB88-vdW and 0.27 (30%) in RPBE. These are too few for a pass.", "A lower arrangement may exist. A fragment that is no step's reactant has seldom had such a start.", "Of 161 random states and tops on covered faces, a search twice as long from another seed found one lower by over 0.1 eV for 29 (18%), by 1.12 eV at most, and only a higher one for 25. It found one for 1 of the 2 that had none.", "In 14 random cases with no spin in the narrower cells, VASP's r²SCAN+rVV10 gave the saddles' heights over their two ends within 0.008 eV of this program's on average (1.0% of their mean size), and 0.04 eV at worst."], "search": "The learned potential PET-MAD relaxed 56 starts, and then 32 changes to the lowest. Another learned potential relaxed the lowest again. DFT relaxed 4 of the proposed structures.", "reaction": "Cl(g) → Cl*", "its_energy_eV": {"covered": {"rev-vdW-DF2": -3.42, "r²SCAN+rVV10": -3.53, "optB88-vdW": -3.3, "RPBE": -2.62, "range": "0.91 eV, 28% of their mean size (0.23 eV without RPBE)", "signs": "agree"}, "clean": {"rev-vdW-DF2": -4.42, "r²SCAN+rVV10": -4.57, "optB88-vdW": -4.37, "RPBE": -3.83}}, "rise_from_the_clean_face_eV": {"rev-vdW-DF2": 1.01, "r²SCAN+rVV10": 1.04, "optB88-vdW": 1.07, "RPBE": 1.22, "range": "0.21 eV, 19% of their mean size (0.06 eV without RPBE)", "signs": "agree"}, "in_rev-vdW-DF2": {"bonded": "Cl to 3 Mo", "bonded_on_the_clean_face": "Cl to 3 Mo", "bonds_to_the_slab_Å": {"Cl1–Mo(s)": [2.49, 2.6, 2.61]}, "bader_charge_e": -0.49, "work_function_eV": {"the_layer_alone": 5.47, "with_it": 5.49}, "wavenumbers_cm-1": "132 188 258", "to_the_nearest_spectators_Å": ["Cl1–N(l) 2.98", "Cl1–N(l) 3.00", "Cl1–N(l) 3.02"], "structure_Å": "Cl1 0.00 0.00 1.89; Mo(s) -0.34 -1.65 -0.10; Mo(s) -1.16 1.04 -0.05; Mo(s) 1.45 0.62 -0.18; N(l) -2.15 -0.67 -0.06; N(l) 2.85 -0.26 0.99; N(l) -0.97 2.71 0.99"}, "run_times": ["a search for a fragment's layers with the learned potential PET-MAD (86 atoms): 2,232 s on 16 vCPUs (AMD EPYC).", "anneals by molecular dynamics, and relaxations with a learned potential, and not DFT (73 atoms): 90 s on one shared H100.", "relaxations with a learned potential, and not DFT, 2 runs (73 to 74 atoms): 1 to 2 s each on one shared H100.", "rev-vdW-DF2 relaxation of a slab in our DFT code, 9 runs (73 to 74 atoms): 52 to 236 s each on 16 vCPUs (AMD EPYC, Intel Xeon).", "rev-vdW-DF2 single point on a slab in our DFT code, with a search for lower electronic states, 3 runs (73 to 74 atoms): 69 to 480 s each on 16 vCPUs (AMD EPYC, Intel Xeon).", "a search for a fragment's poses with the learned potential PET-MAD (65 atoms): 40 s on 16 vCPUs (AMD EPYC).", "a search for a fragment's poses among spectators with the learned potential PET-MAD (74 atoms): 193 s on 16 vCPUs (AMD EPYC).", "r²SCAN+rVV10 single point on a slab in our DFT code, with a search for lower electronic states, 2 runs (73 to 74 atoms): 105 to 126 s each on 16 vCPUs (AMD EPYC).", "optB88-vdW single point on a slab in our DFT code, with a search for lower electronic states, 2 runs (73 to 74 atoms): 43 to 46 s each on 16 vCPUs (AMD EPYC).", "RPBE single point on a slab in our DFT code, with a search for lower electronic states, 2 runs (73 to 74 atoms): 35 to 112 s each on 16 vCPUs (AMD EPYC, Intel Xeon).", "rev-vdW-DF2 force constants of an adsorbate by finite differences in our DFT code (74 atoms): 77 s on 16 vCPUs (AMD EPYC)."]}